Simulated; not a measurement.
{"formula": "Cu6TeSe2", "space_group": "C2/c", "property": "effective masses", "method": {"name": "r²SCAN without spin–orbit coupling or phonons, as the bare bands' conductivity masses, averaged over each edge's carriers at 300 K", "program": "The DFT code and BoltzTraP2 26.3.1"}, "notes": ["A carrier's mass is the harmonic mean over directions.", "The distance to the next band is the least at one k-point, among the states within 0.1 eV of the edge.", "Spin–orbit coupling on its heavy atoms can change the masses markedly.", "Coordinates of k are in the reciprocal axes of the conventional cell.", "The remaining notes are on the crystal's structure and ground state.", "r²SCAN puts Cu's and Ag's filled d levels too high, so such a compound's gap is typically 0.6 to 1.1 eV too narrow, and can close."], "caution": "Some of these results are doubtful; see the notes after them.", "values": {"electron_mass_mₑ": 0.28, "electron_masses_by_direction_mₑ": {"at 12° from c": 0.21, "at 12° from the normal to the bc plane": 0.31, "along b": 0.35}, "electron_density_of_states_mass_mₑ": 0.43, "effective_density_of_conduction_states_at_300_K_per_cm3": 7.1e+18, "conduction_bottom_at": "near k = (0.22, 0, 0.21)", "distance_to_the_next_conduction_band_eV": 0.98, "hole_mass_mₑ": 0.5, "hole_masses_by_direction_mₑ": {"along [10−1]": 0.22, "at 21° from the normal to the ab plane": 0.77, "along b": 5.3}, "hole_density_of_states_mass_mₑ": 0.92, "effective_density_of_valence_states_at_300_K_per_cm3": 2.2e+19, "valence_top_at": "Γ", "distance_to_the_next_valence_band_eV": 0.28}, "structure": {"cell": {"a": 12.254, "b": 7.42, "c": 8.099, "beta": 121.17}, "sites": [["Cu", "8f", 0.0745, 0.0061, 0.4414], ["Cu", "8f", 0.1016, 0.2266, 0.7256], ["Cu", "8f", 0.1297, 0.3256, 0.064], ["Te", "4e", 0, 0.488, 0.25], ["Se", "8f", 0.1916, 0.0655, 0.2819]], "relaxed_in": "r²SCAN", "starting_structure": "a calculated one from the Alexandria database"}, "ground_state": {"method": "r²SCAN", "program": "dft", "energy_above_hull_meV_per_atom": 87, "magnetic_order": "none"}, "notes_on_the_results": {"notes": ["The gap of these bands, 0.15 eV, is well under HSE06's with spin–orbit coupling, 0.51, so a light band's mass is probably too light."], "on_the_method": {"known_error": "These bands' gap is far from HSE06's, which our tests don't cover, and a light band's mass can then be off by a factor of two or more."}}, "run_times": {"this_property": ["r²SCAN single point with band energies, 6 runs (18 atoms, 72 k-points): from 14 s (bands at 48 k-points) to 1.9 min (bands at 320 k-points) on 16 vCPUs, summing to 4.9 min.", "r²SCAN single point with band energies (18 atoms, 72 k-points, bands at 1 k-point): 48 s on 4 vCPUs (Intel Xeon).", "BoltzTraP2, band interpolation and Boltzmann transport (18 atoms, 3 bands, 798 irreducible k-points): 29 s on 4 vCPUs (AMD EPYC).", "Together these used 84 vCPU-minutes."]}}